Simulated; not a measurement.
{"defect": "a dangling bond on Si, backed by three O", "passivant": "H", "place": "6.1 Å into the amorphous SiO₂ from interface 1, Si(110) under nitrided SiO₂", "stack": "nitrided SiO₂ on Si(110)", "series": ["one dangling bond's passivants (at H133, a dangling bond on Si, backed by three O) in a stack of nitrided SiO₂ on Si(110), by the passivant", "H on the dangling bonds in a stack of nitrided SiO₂ on Si(110)", "H, at the dangling bond that H133 leaves in a stack of nitrided SiO₂ on Si(110), and in stacks of the same bonding, by the channel's share of Ge"], "model": "The clean cell has 235 atoms and is 10.9 × 11.5 Å in the plane. It repeats 19 Å of Si and 13 Å of amorphous SiO₂, with no vacuum. In the plane the Si has r²SCAN's lattice constant (a = 5.444 Å). The film is one small, fully bonded network of about 2.3 g/cm³, which stands in for the glass. It has five N atoms near interface 1 and three near interface 2, but its band edges and permittivity are taken as the pure oxide's. The channel's atoms with one, two and three bonds to O or N number 11, 0 and 0 at interface 1, and 10, 0 and 1 at interface 2. The cell is one of 48 networks that were annealed by switching bonds under a model of springs, with four H atoms on chosen sorts of site. The learned potential PET-MAD relaxed the lowest, and r²SCAN chose among eight for a low energy, a clean gap, a small field in the channel and a usual density. The cell was aged until 47 anneals and pushes with PET-MAD proposed nothing that r²SCAN put 0.01 eV lower. r²SCAN then relaxed its atoms and its period. A real interface has many local structures, and this is only one.", "method": "Plane-wave PAW DFT in our DFT code, with waves that fade out about a cutoff of 510 eV and end at 561, the one k-point (¼, ¼, ¼) and 0.01 eV of Gaussian smearing. The meta-GGA r²SCAN and the screened hybrid HSE06 each relaxed all the atoms, at a fixed lattice. The learned potential PET-MAD, which knows no charge, relaxed 12 starts of the bare defect and 13 with the passivant, and proposed their forms. Rough neutral single points, and then the relaxed states' orbitals, suggested which charges could be stable with the Fermi level between about -1.6 and 2.7 eV on HSE06's scale below. No charge past ±4 was tried, nor past ±2 in a cell that differs from the clean one only by an O atom or an added H. r²SCAN relaxed the likeliest forms, and any that were built by rule, with the charge +1, 0 or −1 when bare and 0 with the passivant. In each charge that the passivated one held, it also relaxed any new form among the lowest two that another learned potential found from those forms and 32 or more distortions. HSE06 relaxed the lowest of them, and further starts. Each charge's lowest state was then solved again with a free spin and a search for lower electronic states. A charge counts only if it stays at the defect, and its periodic images are removed by this study's own solution of Komsa and Pasquarello's model for layered dielectrics. The single points are only of the charges that HSE06 holds. So small a cell can't show a shallow level. A layer's band edges are calculated apart, in the same functional on a k-mesh, and lined up by the potential at its inner atoms. They are the bulk material's, and lack a thin layer's confinement, though a monolayer's are those of the lone sheet. A crystal's have r²SCAN's shift from spin–orbit coupling, which nothing else has, and a glass's lie in the tails of its bands. No energy has vibrations or temperature.", "known_errors": "Against 10 measured activation energies of H₂'s reaction with dangling bonds and of the H's loss, with zero-point terms, HSE06 was 0.35 eV off on average (16% of their size). That missed our marks, but beat predicting no change between like cases. The others' mean misses were: HISS 0.36 eV (17%), r²SCAN 0.39 eV (18%). At the Si and Ge of a channel, its barriers counted from H₂ in the gas were on average 0.33 eV too low (21%), and its energies to free an H atom 0.48 eV too high (18%). Some of the measured barriers count from H₂ dissolved in the oxide, which could move that first error by 0.1 eV (6%) either way. Those are all in Si, SiGe, SiC or SiO₂, and no other material's, passivant's or step's energy was checked. r²SCAN's anharmonic X–H stretches were on average 2.6% from 12 measured ones, some of them on free surfaces. That failed our check, as it did no better between like cases than predicting no change. Against 10 measured levels of dangling bonds at Si and SiC under SiO₂, HSE06 was 0.58 eV off on average (28% of the gap). That failed our check, as it did no better between like cases than predicting no change. On Si its +1/0 levels were on average 0.31 eV too low (28%), and its 0/−1 levels 0.13 eV too high (12%). On SiC those of a C adatom over a second-layer C, which may not be the measured centre, were 2.01 eV too high (62%). Against 46 measured levels of main-group defects in bulk crystals, placed in the middle of such stacks' channels, HSE06 gave a value for 43, and was 0.13 eV off on average (7% of the gap). That missed our marks, but beat predicting no change between like cases. Against 24 measured levels of transition metals placed likewise, HSE06 was 0.18 eV off on average (13% of the gap). That passed our check. Against 9 measured levels in insulators, which are less surely assigned, HSE06 gave a value for 7, and was 0.54 eV off on average (8% of the insulator's calculated gap), mostly too low. That missed our marks, but beat predicting no change between like cases. Against 36 measured valence offsets at insulators, HSE06 was 0.73 eV off on average (36% of their size), mostly too low. That missed our marks, but beat predicting no change between like cases. HSE06's isotropic hyperfine couplings were a median of 22% from 9 measured ones. That missed our marks, but beat predicting no change between like cases. A 4×4 k-mesh moved r²SCAN's formation energies of seven defects by up to 0.03 eV (about 1%) in a stack on Si that is 12 Å wide, and a Si vacancy's by 0.18 eV (about 5%) in one of 11 Å. The search for forms had one round unless the method says two, and it can miss a lower one, above all in a glass. After one round, a harder search put some charge over 0.1 eV lower in r²SCAN in 18 of 70 random defects, by 0.55 eV on average (19% of those formation energies) and up to 1.3. After two, a third round did so in 8 of 50 others, by 0.47 eV on average (23% of those formation energies) and up to 1.0. A state with fewer than two unpaired electrons had our DFT code's light search for lower electronic states, and its standard one lowered none of 180 such states. In 139 defects, VASP's r²SCAN levels on the same structures differed by 0.02 eV on average (0.8% of the first layer's HSE06 gap). In 73 cases drawn at random, a wider search from another seed found a passivated form over 0.1 eV lower in r²SCAN for 21, by up to 3.44 eV (74% of its binding energy). In 69 cases, VASP's r²SCAN binding energy on the same structures differed by 0.03 eV on average (0.5%).", "notes": ["The passivated site is the clean stack's own, which was built round this H.", "In each charge the search preferred forms in which the passivant stays as a cap on that atom. One with other bonds can be lower.", "The lone interstitial: In HSE06's charge +1 it brings the new bond O201–H236. In HSE06's charge −1 it brings the new bond Si166–H236.", "Bare: In HSE06 the search found a lower electronic state for charge −1, whose energy is given without a relaxation of its own.", "Bare: In charge +1 the atoms ended in different forms in HSE06 and r²SCAN, so part of their difference is one of structure.", "Bare: In HSE06 a small part of charge −1 lies in the stack's own bands.", "Bare: In HSE06 charge −1 has a partly filled orbital.", "Bare: The defect may have further levels in its own layer's wider gap, since a charge whose orbital lies in the bands of Si can't be kept on it here.", "Bare: At a level outside the gap of Si, one of the two charges would in time give its carrier to those bands. It stays at the defect here, since this thin cell's gap is wider or its own atoms hold it.", "With the passivant: No other charge was run, as no form had an orbital at the defect that could take one in that range. This cell can't show a shallow level.", "With the passivant: The defect may have further levels in its own layer's wider gap, since a charge whose orbital lies in the bands of Si can't be kept on it here."], "conventions": "Edges, levels and orbitals count from each functional's own valence edge of Si, where that layer comes nearest to the bare defect, though a lone interstitial inside that layer counts from the edge at its own place. A built-in field makes that edge vary with depth, which moves any energy that changes the charge. A binding energy is what it takes to remove the passivant, and a reaction energy is negative where passivation gives energy off. An energy at an edge or at mid-gap has the Fermi level there in Si, and each defect in its lowest held charge. Atoms keep their numbers in the clean stack, added ones follow those, and z runs across the layers. Each near atom is at its periodic image nearest the defect, so a bond may cross the cell's edge. An IAO charge is an atom's charge in our DFT code's intrinsic atomic orbitals.", "band_edges_eV": {"HSE06": {"Si": {"valence": 0.0, "conduction": 1.13}, "amorphous SiO₂": {"valence": -3.57, "conduction": 3.9}}, "HISS": {"Si": {"valence": 0.0, "conduction": 1.41}, "amorphous SiO₂": {"valence": -4.05, "conduction": 4.5}}, "TASK": {"Si": {"valence": 0.0, "conduction": 1.0}, "amorphous SiO₂": {"valence": -3.36, "conduction": 5.13}}, "r²SCAN": {"Si": {"valence": 0.0, "conduction": 0.76}, "amorphous SiO₂": {"valence": -3.0, "conduction": 3.37}}, "G₀W₀ from HSE06, in the bulk crystal, on HSE06's scale, with no like correction to the defect's levels": {"known_error": "G₀W₀'s edges aren't shown to be better than the hybrids'. It has no vertex terms or vibrations, its gap of Si is 1.41 eV, or 26% over the 1.12 measured at room temperature, and a start from r²SCAN made seven crystals' gaps 6 to 15% narrower.", "Si": {"valence": -0.55, "conduction": 0.86}}}, "binding_energy_eV": {"against a free H atom": {"with both in charge 0": {"HSE06": 4.21, "HISS": 4.29, "r²SCAN": 4.22}, "at the valence edge": {"HSE06": 3.85, "HISS": 3.7, "r²SCAN": 4.13}, "at mid-gap": {"HSE06": 4.21, "HISS": 4.29, "r²SCAN": 4.22}, "at the conduction edge": {"HSE06": 4.21, "HISS": 4.29, "r²SCAN": 4.22}}, "against interstitial H, as found at one place 5.3 Å into the amorphous SiO₂": {"at the valence edge, where HSE06 gives that the charge +1": {"HSE06": 2.18, "r²SCAN": 2.74}, "at mid-gap, where HSE06 gives that the charge +1": {"HSE06": 3.11, "r²SCAN": 3.2}, "at the conduction edge, where HSE06 gives that the charge −1": {"HSE06": 3.14, "r²SCAN": 3.08}}}, "reaction_energy_at_mid-gap_eV": {"exchanging atoms with H₂ molecules": {"HSE06": -1.94, "HISS": -2.02, "r²SCAN": -1.88}}, "effect on the gap of Si": {"bare, it has a deep level in the gap; with the passivant, it is neutral across the gap": ["HSE06", "HISS", "r²SCAN"]}, "lowest_held_charges_as_the_Fermi_level_rises_through_that_gap": {"bare": {"HSE06": ["+1", "0"], "HISS": ["+1", "0"], "TASK": ["0"], "r²SCAN": ["+1", "0"]}, "passivated": {"HSE06": ["0"], "HISS": ["0"], "r²SCAN": ["0"]}}, "charge_transition_levels_eV": {"bare": {"+1/0": {"HSE06": 0.36, "HISS": 0.59, "TASK": 0.0, "r²SCAN": 0.08}, "0/−1": {"HSE06": 2.06, "HISS": 2.5, "TASK": 2.01}}, "passivated": "No deep level was found."}, "agreement_of_the_functionals": {"spread_of_the_binding_energy_at_mid-gap": "0.08 eV, or 2% of HSE06's binding energy", "all_give_the_reaction_with_the_elements_one_sign": true, "all_give_one_effect_on_the_gap": true}, "bare_at_mid-gap_in_HSE06": [{"charge": "0", "net_spin_moment_mu_B": 1, "atoms": [{"atom": "Si132", "bonds_angstrom": {"O198": 1.62, "O229": 1.631, "O235": 1.633}, "bond_angles_degrees": [106.9, 107.0, 110.3], "iao_charge": 1.38, "iao_charge_in_the_clean_stack": 1.57}], "largest_move_of_a_host_atom_angstrom": {"within 5 Å": 0.03, "beyond": 0.01}, "hirshfeld_spins": {"Si132": 0.68}, "hyperfine_couplings_MHz": [{"atom": "Si132", "isotope": "Si-29", "isotropic": -1088.7, "principal_values": [-1205.1, -1030.7, -1030.3]}, {"atom": "O198", "isotope": "O-17", "isotropic": -62.0, "principal_values": [-81.9, -52.5, -51.5]}, {"atom": "O235", "isotope": "O-17", "isotropic": -52.1, "principal_values": [-79.5, -39.0, -37.7]}, {"atom": "O229", "isotope": "O-17", "isotropic": -52.2, "principal_values": [-77.4, -40.2, -39.1]}], "localised_orbitals": [{"eV": -0.56, "spin": "up", "filling": 1.0, "share_on_the_near_atoms": 0.96, "largest_shares": {"Si132": 0.62, "O235": 0.1, "O229": 0.1}}], "included_correction_for_periodic_images_eV": 0.0}], "passivated_in_HSE06": [{"charge": "0", "net_spin_moment_mu_B": 0, "atoms": [{"atom": "Si132", "bonds_angstrom": {"H133": 1.468, "O198": 1.613, "O229": 1.623, "O235": 1.625}, "bond_angles_degrees": [107.3, 107.6, 108.7, 110.6, 110.9, 111.8], "iao_charge": 1.57, "iao_charge_in_the_clean_stack": 1.57}, {"atom": "H133", "bonds_angstrom": {"Si132": 1.468}, "iao_charge": -0.18, "iao_charge_in_the_clean_stack": -0.18}], "distances_across_the_defect_angstrom": {"Si132–H133": 1.47}, "largest_move_of_a_host_atom_angstrom": {"within 5 Å": 0.01, "beyond": 0.0}, "included_correction_for_periodic_images_eV": 0.0, "near_atoms_angstrom": {"Si132": [0.14, 0.57, -0.44], "H133": [-0.14, -0.57, 0.44], "O235": [-1.27, 1.26, -0.87], "O229": [0.97, 0.09, -1.75], "O198": [1.02, 1.7, 0.3], "O203": [2.63, -0.86, 1.09], "Si159": [-2.69, 1.41, -0.11], "Si161": [1.99, -1.06, -2.24], "O228": [-3.23, -0.04, 0.31], "Si165": [2.5, 2.13, 0.77], "O186": [1.16, -2.46, -2.05], "O234": [-2.47, 2.17, 1.31], "O215": [3.34, -1.1, -1.34], "Si167": [3.79, -0.41, 0.05], "O179": [3.66, 1.22, 0.03], "O184": [1.58, -1.06, 3.47], "Si139": [2.68, -1.68, 2.46], "O207": [-3.36, -2.26, 1.46], "O185": [-0.59, 1.75, -3.9]}}], "hydrogen's_vibrations_in_r²SCAN": {"charge": "0", "stretches_with_only_that_bond's_atoms_moving_per_cm": [{"bond": "Si132–H133", "length_angstrom": 1.468, "with_H": {"harmonic": 2294, "anharmonic_fundamental": 2228}, "with_D": {"harmonic": 1651, "anharmonic_fundamental": 1616}}], "harmonic_modes_of_its_H_with_all_other_atoms_held_per_cm": [808, 868, 2258], "their_zero_point_energy_eV": {"H": 0.244, "D": 0.173}}, "run_times": ["r²SCAN relaxation in our DFT code, 35 runs (234 to 236 atoms): 43 to 938 s each on 16 vCPUs (AMD EPYC, AMD EPYC 9755, Intel Xeon, Intel Xeon 6975P-C).", "search of the defect's forms with the learned potential PET-MAD, 4 runs (234 to 236 atoms): 177 to 514 s each on 16 vCPUs (AMD EPYC, Intel Xeon).", "r²SCAN single point with a search for lower states in our DFT code, 7 runs (234 to 236 atoms): 89 to 415 s each on 16 vCPUs (AMD EPYC, Intel Xeon).", "r²SCAN rough single points on the proposed forms in our DFT code, 10 runs (234 to 236 atoms): 33 to 437 s each on 16 vCPUs (AMD EPYC, Intel Xeon, Intel Xeon 6975P-C).", "HSE06 relaxation in our DFT code, 5 runs (235 to 236 atoms): 224 to 1,979 s each on 16 vCPUs (AMD EPYC, Intel Xeon, Intel Xeon 6975P-C).", "HSE06 single point with a search for lower states in our DFT code, 4 runs (234 to 235 atoms): 28 to 105 s each on one H200.", "HSE06 relaxation in our DFT code, 5 runs (234 atoms): 15 to 31 s each on one H200.", "HISS single point with a search for lower states in our DFT code, 3 runs (234 atoms): 46 to 156 s each on one H200.", "HISS single point with a search for lower states in our DFT code (235 atoms): 48 s on one H100.", "TASK single point with a search for lower states in our DFT code, 4 runs (234 to 235 atoms): 95 to 996 s each on 16 vCPUs (AMD EPYC, Intel Xeon).", "relaxations with a learned potential, and not DFT, 7 runs (235 to 236 atoms): 4 to 10 s each on one shared H100.", "HSE06 single point with a search for lower states in our DFT code, 4 runs (235 to 236 atoms): 513 to 1,282 s each on 32 vCPUs (AMD EPYC, AMD EPYC 9755, Intel Xeon).", "HISS single point with a search for lower states in our DFT code (235 atoms): 567 s on 32 vCPUs (Intel Xeon).", "r²SCAN displacements of hydrogen in our DFT code (235 atoms): 386 s on 16 vCPUs (AMD EPYC)."]}